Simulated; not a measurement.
{"formula": "Y5Ru2", "space_group": "C2/c", "property": "dilute substitutional solute", "of": {"solute": "Cu"}, "method": {"name": "r²SCAN supercell, relaxed in a fixed cell and corrected for its strain", "program": "dft", "known_error": "In pure non-magnetic metals, plain r²SCAN missed 22 measured heats of solution by 0.13 eV on average and up to 0.5, 32 changes of volume by 0.6 Å³ and up to 3.8, with transition metals' the worst, and 18 bindings with a vacancy by 0.07 eV and up to 0.2, and all three heats at saturation were 0.3 to 0.7 eV too high; no compound was checked."}, "notes": ["One atom of Cu took the place of one of Ru or Y in a supercell of 56 atoms that repeats every 9.7 Å, and the atoms were relaxed in the fixed cell. Each of four unlike sites was calculated.", "An element's sites are numbered in the order in which the structure lists them."], "structure": {"cell": {"a": 15.847, "b": 6.387, "c": 7.271, "beta": 97.19}, "sites": [["Y", "4e", 0, 0.0766, 0.25], ["Y", "8f", 0.0935, 0.3905, 0.9114], ["Y", "8f", 0.2156, 0.0759, 0.3154], ["Ru", "8f", 0.1113, 0.2164, 0.5767]], "relaxed_in": "r²SCAN", "starting_structure": "a calculated one from the Materials Project"}, "values": {"replaces": "Ru", "heat_of_solution_from_its_element_eV": -0.18, "chemical_potential_of_the_replaced_atom_for_that_heat_from_its_element_eV": -0.91, "heat_of_solution_at_saturation_eV": 0.21, "change_of_volume_Å3_per_solute_atom": 2.2}, "ground_state": {"method": "r²SCAN", "program": "dft", "energy_above_hull_meV_per_atom": 0, "magnetic_order": "none"}, "notes_on_the_results": {"notes": ["Its heat of solution on Ru is −0.18 eV, counted from fcc Cu (space group Fm-3m), so dissolving it gives off heat. That is for the growth of the host that favours the solute most, with a chemical potential, counted from the element at 0 K, of −0.91 eV for Ru, in equilibrium with solid Y₃Ru from the Materials Project. The heat would be 1.02 eV on Y1, 1.26 eV on Y2 and 1.30 eV on Y3, in the growth that favours each. So those differences needn't be site preferences. The Cu prefers the site of Ru to that of Y1 by 1.39 eV where the host is grown poorest in Ru, and the site of Ru to that of Y1 by 0.76 eV where it is poorest in Y. At saturation the heat on Ru is 0.21 eV, with chemical potentials, counted from the elements at 0 K, of −0.40 eV for Cu and −0.91 eV for Ru, in equilibrium with solid Y₃Ru from the Materials Project and solid YCu from the Materials Project. The higher the heat at saturation, the less dissolves.", "With the Cu on Ru, relaxing moves the nearest atoms: 7 Y by 0.05 Å outwards on average. The Cu ends 0.08 Å off the site, and as nearest neighbours has 7 Y at 2.84 to 3.18 Å. By the cell's stress and the host's bulk modulus, each atom of Cu would swell the crystal by 2.2 Å³, or 8% of a mean atom's volume. The Cu has next to no moment.", "On Y1 the Cu would change the volume by −22.1 Å³, and has 4 Ru at 2.72 Å and 4 Y at 3.22 to 3.25 Å. On Y2 it would change the volume by −10.1 Å³, ends 0.95 Å off the site, and has 2 Ru at 2.55 Å. On Y3 it would change the volume by −14.4 Å³, and has 3 Ru at 2.67 to 3.46 Å and 5 Y at 3.18 to 3.45 Å.", "No site between the atoms was calculated. Each cell was relaxed again after the Cu had been pushed 0.3 Å off its place, so that no symmetry could hold it. That gained no more than 0.02 eV. A lower form may still have been missed. Zero-point motion and the entropy of vibrations are left out."]}, "run_times": {"this_property": ["Choice of a supercell: 3 s on 16 vCPUs (AMD EPYC).", "r²SCAN single point, 11 runs: from 60 s (14 atoms, 432 k-points) to 11 min (56 atoms, 16 k-points, spin-polarised) on 16 vCPUs, summing to 41 min.", "r²SCAN relaxation in a fixed cell, 12 runs (56 atoms, 16 k-points): from 56 s (5 steps) to 4.0 min (8 steps) on 16 vCPUs, summing to 25 min.", "Together these used 18 vCPU-hours.", "Its runs, timed or not, include those on the perfect crystal, but not any shared ones behind its elements' energies and its competing phases."]}}